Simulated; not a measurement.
{"material": "amorphous Ba₀.₆Si₀.₄O₁.₄ on GaAs", "family": "amorphous insulators on silicon, germanium and other cubic channels", "design": {"channel": "GaAs", "host": "Ba", "guest": "Si", "share": 0.4, "nitrogen": 0}, "what": "band alignment of amorphous Ba₀.₆Si₀.₄O₁.₄ and GaAs(001), as the mean of 10 stacks", "method": "A stack is periodic, with two abrupt interfaces on GaAs(001), and has no native oxide, interlayer, hydrogen or fixed charge. Both of the channel's faces end in Ga. The insulator has just enough extra anions to take the electrons of the faces' cut bonds. The insulator was melted and quenched between the faces by the learned potential PET-MAD, with every mass set to 25 u, under restraints that keep the channel whole, its back bonds free of anions, the anions apart and the film unpolarised. Then r²SCAN relaxed it for up to about eight steps at one k-point, with the channel's inner planes held, and lined up the two sides by the potentials at their atoms. The insulator's edges are medians over 6 cells of the glass alone, which PET-MAD quenched and r²SCAN relaxed. They are from PBE0 with 1/ε∞ of exact exchange, in one snapshot of PET-MAD's zero-point and 300 K vibrations. The channel's edges are HSE06's at r²SCAN's lattice, with the valence edge raised as spin–orbit coupling raises r²SCAN's. The code is our DFT code, but for the channel's lattice and spin–orbit shift and the glass's ε∞, which are VASP's. The optical permittivity is from r²SCAN in VASP.", "check_against_measurements": {"summary": "This method failed its check, against internal photoemission from one group on 12 channels and photoemission from seven groups on silicon. Between channels, a change in the insulator's conduction edge over the channel's valence edge was 0.68 eV off (root mean square), where 0.5 was allowed and predicting no change gives 0.70. A change of insulator was 0.69 eV off for electrons, against 0.64, and 0.87 for holes, against 0.92. Without silica, both were about twice as far off as predicting no change. Against internal photoemission, the conduction edges of insulators other than silica lay 0.5 eV too low on silicon, on average, and 0.5 eV too high on germanium. Barriers for holes were 0.7 eV too high on average, and Al₂O₃'s and HfO₂'s on silicon 0.9 to 2.3 eV too high. Nine of the alloy channels weren't compared, SiGe among them. The channel's gap, which the barrier for electrons subtracts, is unchecked, as are the density, the permittivity and the bonds.", "properties": {}}, "caveats": ["The potential feels no long-range field, and it sets where the ions near the interface end up, and so the interface's dipole. Melting eight pairs again in r²SCAN moved their mean barriers by up to 0.7 eV, and the standard errors leave that out.", "A stack has a gap if r²SCAN gives it over 0.3 eV at its one k-point. The others are averaged in, and the mean is unsound if they are the majority.", "By our own rule, a cell is partly crystallised if its cations' strongest Bragg peak is over half a perfect crystal's. Glassy ones have 0.15 to 0.4 of it, and some lie between.", "The hybrid's gaps of these glasses can miss those of real films by about 2 eV either way. Silica's is 9.9 eV against a measured 8.9 (Afanas'ev and Stesmans, 2000)."], "percent_of_stacks_with_a_gap": 90.0, "channel_gap_ev": 1.231, "values": {"electron_barrier_ev": 2.53, "hole_barrier_ev": 2.516, "insulator_gap_ev": 6.277, "density_g_cm3": 4.398, "optical_permittivity": 2.859}, "standard_errors_of_sampling": {"electron_barrier_ev": 0.199, "hole_barrier_ev": 0.19, "insulator_gap_ev": 0.208, "density_g_cm3": 0.024, "optical_permittivity": 0.014}, "standard_deviation_between_stacks_ev": 0.501, "with_the_glass_edges_from": {"r2scan": {"electron_barrier_ev": 1.801, "hole_barrier_ev": 0.799}, "hse06": {"electron_barrier_ev": 2.007, "hole_barrier_ev": 1.53}, "dielectric_dependent_pbe0_at_rest": {"electron_barrier_ev": 2.626, "hole_barrier_ev": 2.486}}, "partly_crystallised_but_counted_with_the_rest": {"stacks": "0 of 10", "cells_of_the_glass": "0 of 6"}, "definitions": "The barrier for holes is the channel's valence edge less the insulator's, and that for electrons is the insulator's conduction edge less the channel's. By our own rule, the glass's valence edge passes over one filled level for every 20 anions, which in oxides usually puts it 0.2 to 0.7 eV under the highest, and with nitrogen can put it further. Its conduction edge passes over up to as many empty levels that are spread over fewer than ten atoms.", "run_times": ["r²SCAN and HSE06 on the channel's crystal in our DFT code (8 atoms): 46 s on 16 vCPUs (Intel Xeon).", "melt, quench and vibrations of the glass with PET-MAD, 6 runs (101 atoms): 2,441 to 2,555 s each on 4 vCPUs (AMD EPYC).", "r²SCAN relaxation of the glass in our DFT code, 6 runs (101 atoms): 226 to 687 s each on 16 vCPUs (AMD EPYC, Intel Xeon).", "levels of the glass in our DFT code, once with HSE06 and twice with dielectric-dependent PBE0, 6 runs (101 atoms): 217 to 261 s each on 16 vCPUs (AMD EPYC).", "melt and quench of the insulator on the channel with PET-MAD, 10 runs (227 atoms): 557 to 1,457 s each on 16 vCPUs (AMD EPYC, Intel Xeon).", "r²SCAN relaxation of the stack in our DFT code, 10 runs (227 atoms): 306 to 691 s each on 16 vCPUs (Intel Xeon)."]}